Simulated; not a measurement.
{"formula": "GeAsS", "space_group": "Pnna", "property": "point defect", "of": {"defect": "F on S's site"}, "method": {"name": "r²SCAN+rVV10 supercell at one k-point, searched from several starting structures in PBEsol, corrected for its size, and set against HSE06's band edges", "program": "VASP 6.6.1, with our DFT code for the band edges and the permittivity, and pydefect 0.10.1 for the correction", "known_error": "Twenty donors' levels were 0.15 eV from measured ones on average, but the seven deeper than 0.1 eV were 0.4 off and the worst 1.4; formation energies were 0.5 eV off for Schottky and Frenkel pairs, nearly all in halides, and a like calculation of neutral oxygen vacancies was 0.8 eV off."}, "notes": ["Charges from +1 to −1 were calculated, in a supercell of 48 atoms whose images lie 10.0 Å apart. There, at one mean-value k-point, away from Γ, VASP relaxed nine defect structures with PBEsol, and then, with r²SCAN+rVV10, the best at each charge that the defect held. A relaxation stops, often at its first step in the second functional, once it is predicted to gain under 4 meV more in the first or 8 meV in the second, and that gain is counted. One that runs out of steps may have up to 50 meV left. The size correction (after Kumagai and Oba) uses a static permittivity of 6.8 to 12.2 by axis.", "F₂ is taken as no richer than at 1000 K and 1 bar, and all else is at 0 K.", "The remaining notes are on the crystal's structure and ground state.", "The gap in r²SCAN+rVV10 is typically 20 to 30% too narrow, by our tests."], "caution": "Some of these results are doubtful; see the notes after them.", "values": {"host_band_gap_eV": 2.59, "stable_charges": [1, -1], "further_charges_may_be_stable": true, "transition_levels": [{"charges": "+1/-1", "above_valence_band_eV": 1.41, "below_conduction_band_eV": 1.17}], "formation_energy_with_fermi_level_at_valence_band_top_eV": {"+1": 0.08, "0": 1.57, "-1": 2.91}, "formation_energy_with_fermi_level_in_mid_gap_eV": 1.37, "growth_for_these_energies": {"favours_the_defect": "most", "chemical_potentials_from_elements_at_0_K_eV": {"F": -3.32, "S": -0.65}, "in_equilibrium_with": ["solid GeAs₂ from the Materials Project", "solid GeAs from the Materials Project", "solid Ge₃F₈ from the Materials Project"]}, "capture_of_a_carrier": {"charge_before": -1, "captures": "hole", "zero_phonon_line_eV": 1.34, "relaxation_energy_eV": 0.66, "mean_phonon_energy_meV": 11, "huang_rhys_factor": 58.3, "classical_barrier_to_nonradiative_capture_eV": 0.17, "emission_peak_if_radiative_eV": 0.68, "emission_width_at_300_K_eV": 0.44}}, "structure": {"cell": {"a": 4.981, "b": 10.004, "c": 11.635}, "sites": [["Ge", "4c", 0.25, 0, 0.2373], ["Ge", "4d", 0.6909, 0.25, 0.25], ["As", "8e", 0.0814, 0.5897, 0.8751], ["S", "8e", 0.0743, 0.651, 0.3811]], "relaxed_in": "r²SCAN+rVV10", "starting_structure": "a guess, made by putting other elements into another crystal's structure, and relaxing or resizing it with learned potentials"}, "ground_state": {"method": "r²SCAN+rVV10", "program": "our DFT code", "energy_above_hull_meV_per_atom": 0, "magnetic_order": "none"}, "notes_on_the_results": {"notes": ["Aligned by the mean electrostatic potential, HSE06's valence-band top lies 0.24 eV below r²SCAN+rVV10's, and its conduction-band bottom 0.24 eV above r²SCAN+rVV10's, whose gap is 2.11 eV with the supercell's settings. Unless it is said below, a deep level stays put while those edges move, so its depth changes by that edge's shift.", "The level (+1/−1) takes more than one electron at once, but there the charge 0 lies 0.07 eV higher, so near that a negative U isn't shown.", "At a charge of +1, it has 2 Ge at 1.93 to 2.06 Å, where S had 2 Ge at 2.24 Å, and lies 0.7 Å off the site. At a charge of −1, it has 1 Ge at 1.87 Å, where S had 2 Ge at 2.24 Å (of which 1 Ge is now 3.03 Å away), and lies 1.1 Å off the site.", "At a charge of −1 the defect can capture a hole from the valence-band top, which frees 1.34 eV. The atoms then move, by 10.5 amu^½ Å in mass-weighted distance, and give 0.66 eV to phonons, so the emission peaks at 0.68 eV. Of that relaxation, 0.04 eV is the correction for the cell's size, mostly for the ions' polarisation beyond it. The motion and its forces are only those within the cell. By the forces that set off that motion, the phonons' mean energy is 11 meV, and so the Huang–Rhys factor is 58. That makes the band 0.21 eV wide at half its height in the cold, and 0.44 eV at 300 K. The two states' parabolas cross 0.17 eV up, which is the classical barrier to capture without light. Any error in HSE06's gap passes into these energies. This capture is at the level (0/−1), 1.34 eV above the valence-band top and 1.25 eV below the conduction-band bottom. That isn't among the levels above, since the state at a charge of 0 misses being stable by 0.07 eV where it comes nearest. In that state, with one unpaired electron and 42% of the atoms' spin on one Ge, it has 1 Ge at 1.81 Å, where S had 2 Ge at 2.24 Å (of which 1 Ge is now 2.53 Å away), and lies 0.7 Å off the site. Stiff modes rule the phonons' mean energy, so the Huang–Rhys factor is a lower bound. In our tests in GaN, this method's emission peaks were 0.15 to 0.9 eV too low.", "Only the nearest neighbours are listed, so longer bonds may be left out. HSE06 often makes so wide a gap too narrow, by a few tenths of an eV or, in the widest, by over 2 eV, so levels may lie further from one edge or both than is given, and one just inside the true gap may be missed. The edges' error also passes into the formation energies of charged states, and of those with a shallow or localised carrier."]}, "run_times": {"this_property": ["Our DFT code, r²SCAN single point (24 atoms, 16 k-points): 14 s on 4 vCPUs (AMD EPYC).", "Our DFT code, r²SCAN single point (24 atoms, 72 k-points): 11 s on 16 vCPUs (AMD EPYC).", "Our DFT code, r²SCAN single point with band energies, 3 runs (24 atoms, 16 k-points): from 9 s (bands at 20 k-points) to 19 s (bands at 53 k-points) on 16 vCPUs (AMD EPYC), summing to 42 s.", "Our DFT code, r²SCAN single point with band energies, 2 runs (24 atoms): 21 s (16 k-points, bands at 10 k-points) and 26 s (32 k-points, bands at 4 k-points) on 4 vCPUs (AMD EPYC).", "Our DFT code, HSE06 single point with band energies (24 atoms, 20 k-points, bands at 5 k-points): 3.6 min on 32 vCPUs (AMD EPYC).", "Our DFT code, r²SCAN DFPT Γ-point phonons, permittivity and Born charges with their ground state (24 atoms, 36 k-points, further k-points of its own for the field's response): 3.0 min on 16 vCPUs (AMD EPYC).", "pydefect, finite-size charge corrections, 9 runs: 2 to 3 s each on 4 vCPUs (AMD EPYC), summing to 19 s.", "Its runs, timed or not, include those on the perfect crystal, and any on an element, but not those behind its hull of competing phases."]}}